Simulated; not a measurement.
{"molecule": "WO2(OMe)", "what": "How methoxodioxotungsten ionises, takes up an electron and breaks into ions, in the gas", "formula": "CH3O3W", "ligands": {"OMe": "methoxo"}, "about": "Each species is calculated as one molecule in vacuum, in its lowest form found. Molecules are chosen to fill series, and some have never been made.", "series": ["The ions of MO2(OMe), in the gas", "The ions of WO2X, in the gas", "The ions of WOₙ(OMe), in the gas", "The ions of WO2(OMe)ₙ, in the gas", "Ions by the loss of O from MO2(OMe), in the gas", "Ions by the loss of O from WO2X, in the gas", "Ions by the loss of O from WO2(OMe)ₙ, in the gas", "Ions by the loss of OMe from MO2(OMe), in the gas", "Ions by the loss of X from WO2X, in the gas", "Ions by the loss of OMe from WOₙ(OMe), in the gas"], "method": {"program": "PySCF 2.15.1, with density fitting. Our own code converges most of its orbitals, by direct minimisation, moves the atoms, and does some of its sums in a faster order.", "structures": "Relaxed in ωB97X-D3(BJ) and def2-TZVP (def2-SVP on C and H past 12 atoms), with core potentials beyond Kr, and with diffuse s and p functions for an anion. Differences of its forces gave the harmonic vibrations. Hirshfeld's charges and spins rest on spherical, spin-restricted Hartree–Fock atoms in their ground configurations, with fractional fillings.", "search": "A neutral's shapes, conformers and spins were searched with the learned potential OrbMol-v2, and then with DFT. Each ion was relaxed in its likely spins, first in def2-SVP, from the neutral's structure, from forms that the potential proposed and, with up to 8 atoms, from stretched and bent ones. It's the lowest form that any start reached, even if its bonds changed. Other isomers weren't searched for, and may lie lower.", "energies": "Differences of single points on those structures, with all electrons and scalar relativity (X2C), in x2c-TZVPPall with diffuse s, p and d functions (on H, x2c-TZVPall with a diffuse s). Each electronic state is the lowest found in ωB97X-D3(BJ), and the other methods start from it. Open shells are unrestricted, and so is a singlet where that was found to lower it. The main method is ωB97M-V, whose VV10 term is added after convergence, and B2GP-PLYP is a double hybrid. Each species has the spin that is lowest in ωB97M-V, unless all three other functionals put another lower. PBE0, and r²SCAN more so, tend to spread a hole or an extra electron too widely, which makes such ions too stable. An anion counts only if it holds its electron, in ωB97M-V and at its own structure, since the energy of one that doesn't depends on the basis.", "CCSD(T)": "On BHandHLYP's determinant of the same state, in x2c-QZVPPall with diffuse s to f functions (on H, x2c-TZVPPall with diffuse s and p). The empty orbitals are cut to the natural ones with fillings over about 10⁻⁴, and MP2 adds the rest. The valence is correlated, with the outer core of groups 1 to 12 and the filled d shell of groups 13 and 14. It isn't extrapolated to a complete basis.", "shared_terms": "Every method's value includes the same spin–orbit shift, from two-component X2C with Boettger's screening, in a split-valence basis, with 30% exact and 70% non-collinear Slater exchange, whose spin part is scaled where a transition metal's spin would otherwise change. In tests that scaling itself lowered a state by up to 0.14 eV (2% of an ionisation energy), and which states had it isn't recorded. The shift can also miss much of a degenerate level's lowering, which matters most in small radicals of heavy metals. Adiabatic values and thresholds are for 0 K, with the same unscaled zero-point energies. Vertical ones have none. An affinity is positive where the anion lies below the neutral.", "neutrals_whose_search_was_refined_in_PBE0-D3(BJ)_in_dft": ["WO2(OMe)", "WO2", "OCH3"]}, "checks_against_measurements": ["On 24 measured vertical ionisation energies of transition metals' compounds (d⁰ and d¹⁰ halides and oxides, metallocenes and two carbonyls), ωB97M-V is off by a mean of 0.22 eV (2.3%), which passes the limit of 5% that was set beforehand, as do its trends. It had no case like this one, so this counts as unchecked.", "On 23 measured adiabatic ionisation energies of transition metals' compounds (small oxides, carbonyls, Cp compounds and three monofluorides), ωB97M-V is off by a mean of 0.22 eV (2.9%), which passes the limit of 5% that was set beforehand, as do its trends. It had no case like this one, so this counts as unchecked.", "On 36 measured adiabatic electron affinities of transition metals' compounds (mostly oxides and carbonyls, with only two halides), ωB97M-V is off by a mean of 0.20 eV (9.8%), which passes the limit of 12% that was set beforehand, as do its trends. It had no case like this one, so this counts as unchecked.", "On 14 measured vertical detachment energies (two thirds of them of metal halides' closed-shell anions), ωB97M-V is off by a mean of 0.13 eV (2.7%), but that is too few to judge. It gave no value for 1 more. Its mean signed error is -2.0%, and its largest is 0.22 eV. Its differences between related molecules are 17% off, and 5 of the 5 that are clearly not zero have the right sign. The other methods' mean errors are PBE0-D3(BJ) 11.1% on 14, r²SCAN-D4 15.0% on 14, B2GP-PLYP-D3(BJ) 5.4% on 14, CCSD(T) 1.2% on 14.", "On 16 measured thresholds of dissociative ionisation (of halomethanes, three hydrides and three carbonyls), ωB97M-V is off by a mean of 0.25 eV (2.1%), which passes the limit of 3% that was set beforehand, as do its trends. It had no case like this one, so this counts as unchecked.", "Vertical affinities and the other thresholds have no check of their own."], "check_of_the_search": "120 of these molecules, of up to 25 atoms, were drawn at random and calculated again from other starts, with twice the search. Of 63 main-group ones, 59 kept their ionisation energies and adiabatic affinity within 0.05 eV (about 0.5% of an ionisation energy), and in 1 a value changed by over 0.2 eV or only one search found the ion. Of 57 with a transition metal, 54 kept their ionisation energies and adiabatic affinity within 0.05 eV (about 0.5% of an ionisation energy), and in none a value changed by over 0.2 eV or only one search found the ion.", "check_in_a_second_code": "Psi4 1.11 repeated ωB97M-V's single points for 56 small molecules drawn at random, from its own first guess and with no search for the electronic state. Of 99 adiabatic ionisation energies and affinities, 88 agree within 0.02 eV (about 0.2% of an ionisation energy, or 1% of an affinity), and 9 differ by over 0.1 eV. In 8 of those Psi4's total energies are the higher, as they would be if it stopped in a higher state. The median difference is 0.3 meV. ", "doubts": ["Some of these results are doubtful; see the notes after them."], "ionisation": {"vertical_ionisation_energy": {"eV": {"ωB97M-V": 9.42, "PBE0-D3(BJ)": 9.37, "r²SCAN-D4": 9.3, "B2GP-PLYP-D3(BJ)": 9.1, "CCSD(T)": 9.22}, "agreement": "They agree on its sign, and span 0.32 eV (3% of ωB97M-V's).", "of_which_eV": {"spin–orbit": 0.01}}, "adiabatic_ionisation_energy": {"eV": {"ωB97M-V": 8.85, "PBE0-D3(BJ)": 8.72, "r²SCAN-D4": 8.64, "B2GP-PLYP-D3(BJ)": 8.5, "CCSD(T)": 8.67}, "agreement": "They agree on its sign, and span 0.35 eV (4% of ωB97M-V's).", "of_which_eV": {"zero-point": 0.03, "spin–orbit": -0.04}}, "the_ion's_relaxation_from_the_neutral's_structure_in_ωB97M-V_eV": -0.56, "the_orbital_that_is_emptied_in_ωB97M-V": {"percent_on": {"W 5d": 53, "W 6s": 30, "O 2p": 12, "beyond the free atoms' filled and partly filled shells": 5}, "rms_radius_Å": 1.4, "without_that_electron_it_is_a": "singlet"}}, "attachment": {"vertical_electron_affinity": {"eV": {"ωB97M-V": 1.91, "PBE0-D3(BJ)": 1.75, "r²SCAN-D4": 1.65, "B2GP-PLYP-D3(BJ)": 1.77, "CCSD(T)": 1.85}, "agreement": "They agree on its sign, and span 0.26 eV (14% of ωB97M-V's).", "of_which_eV": {"spin–orbit": 0.03}}, "adiabatic_electron_affinity": {"eV": {"ωB97M-V": 2.1, "PBE0-D3(BJ)": 1.92, "r²SCAN-D4": 1.84, "B2GP-PLYP-D3(BJ)": 1.98, "CCSD(T)": 2.1}, "agreement": "They agree on its sign, and span 0.26 eV (12% of ωB97M-V's).", "of_which_eV": {"zero-point": 0.02, "spin–orbit": 0.0}}, "anion's_vertical_detachment_energy": {"eV": {"ωB97M-V": 2.27, "PBE0-D3(BJ)": 2.1, "r²SCAN-D4": 1.99, "B2GP-PLYP-D3(BJ)": 2.12, "CCSD(T)": 2.2}, "agreement": "They agree on its sign, and span 0.28 eV (12% of ωB97M-V's).", "of_which_eV": {"spin–orbit": 0.03}}, "the_ion's_relaxation_from_the_neutral's_structure_in_ωB97M-V_eV": -0.2, "the_extra_electron's_orbital_in_the_relaxed_anion_in_ωB97M-V": {"percent_on": {"W 5d": 58, "W 6s": 38}, "rms_radius_Å": 1.6, "without_that_electron_it_is_a": "doublet"}}, "breaking": {"a_threshold_is": "The least energy that an electron has to bring, for two parts at rest in their lowest forms. An ion can appear later than that, since no barrier or rate of breaking is calculated, and attachment happens only at the molecule's resonances, which aren't calculated either. A negative threshold means that the step gives out energy. To break a bond into neutrals or an ion pair, an electron usually has to excite the molecule first, which can take several eV more than the energy given. Only the breaks that are listed were calculated, and another, such as one within a ligand or the loss of H2 or HX, may need less.", "breaks": [{"parts": [{"species": "WO(OMe)", "name": "methoxooxotungsten", "spins": {"WO(OMe)": "quartet", "WO(OMe)⁺": "triplet", "WO(OMe)⁻": "triplet"}, "in_ωB97M-V_eV": {"adiabatic ionisation energy": 7.74, "adiabatic electron affinity": 1.51}}, {"species": "O", "name": "oxygen atom", "spins": {"O": "triplet", "O⁺": "quartet", "O⁻": "doublet"}, "in_ωB97M-V_eV": {"adiabatic ionisation energy": 13.79, "adiabatic electron affinity": 1.47}}], "thresholds": [{"bond dissociation energy at 0 K": "WO2(OMe) → WO(OMe) + O", "eV": {"ωB97M-V": 7.14, "PBE0-D3(BJ)": 7.06, "r²SCAN-D4": 7.44, "B2GP-PLYP-D3(BJ)": 7.42, "CCSD(T)": 7.23}, "agreement": "They agree on its sign, and span 0.38 eV (5% of ωB97M-V's).", "of_which_eV": {"zero-point": -0.09, "spin–orbit": 0.04}}, {"dissociative ionisation": "e⁻ + WO2(OMe) → WO(OMe)⁺ + O + 2 e⁻", "eV": {"ωB97M-V": 14.88, "PBE0-D3(BJ)": 14.8, "r²SCAN-D4": 15.06, "B2GP-PLYP-D3(BJ)": 14.98, "CCSD(T)": 14.97}, "agreement": "They agree on its sign, and span 0.26 eV (2% of ωB97M-V's).", "of_which_eV": {"zero-point": -0.08, "spin–orbit": -0.02}, "dissociation_energy_of_WO2(OMe)⁺_into_these_in_ωB97M-V_eV": 6.03}, {"dissociative ionisation": "e⁻ + WO2(OMe) → WO(OMe) + O⁺ + 2 e⁻", "eV": {"ωB97M-V": 20.92, "PBE0-D3(BJ)": 20.89, "r²SCAN-D4": 21.13, "B2GP-PLYP-D3(BJ)": 21.07, "CCSD(T)": 20.73}, "agreement": "They agree on its sign, and span 0.40 eV (2% of ωB97M-V's).", "of_which_eV": {"zero-point": -0.09, "spin–orbit": 0.04}, "dissociation_energy_of_WO2(OMe)⁺_into_these_in_ωB97M-V_eV": 12.08}, {"dissociative attachment": "e⁻ + WO2(OMe) → WO(OMe)⁻ + O", "eV": {"ωB97M-V": 5.62, "PBE0-D3(BJ)": 5.84, "r²SCAN-D4": 6.37, "B2GP-PLYP-D3(BJ)": 6.04, "CCSD(T)": 5.79}, "agreement": "They agree on its sign, and span 0.75 eV (13% of ωB97M-V's).", "of_which_eV": {"zero-point": -0.13, "spin–orbit": 0.02}, "dissociation_energy_of_WO2(OMe)⁻_into_these_in_ωB97M-V_eV": 7.72}, {"dissociative attachment": "e⁻ + WO2(OMe) → WO(OMe) + O⁻", "eV": {"ωB97M-V": 5.67, "PBE0-D3(BJ)": 5.69, "r²SCAN-D4": 5.95, "B2GP-PLYP-D3(BJ)": 6.05, "CCSD(T)": 5.84}, "agreement": "They agree on its sign, and span 0.38 eV (7% of ωB97M-V's).", "of_which_eV": {"zero-point": -0.09, "spin–orbit": 0.04}, "dissociation_energy_of_WO2(OMe)⁻_into_these_in_ωB97M-V_eV": 7.76}, {"ion pair": "e⁻ + WO2(OMe) → WO(OMe)⁺ + O⁻ + e⁻", "eV": {"ωB97M-V": 13.41, "PBE0-D3(BJ)": 13.43, "r²SCAN-D4": 13.58, "B2GP-PLYP-D3(BJ)": 13.61, "CCSD(T)": 13.57}, "agreement": "They agree on its sign, and span 0.20 eV (1% of ωB97M-V's).", "of_which_eV": {"zero-point": -0.08, "spin–orbit": -0.02}}]}, {"parts": [{"species": "WO2", "name": "tungsten dioxide", "spins": {"WO2": "singlet", "WO2⁺": "doublet", "WO2⁻": "doublet"}, "in_ωB97M-V_eV": {"adiabatic ionisation energy": 8.83, "adiabatic electron affinity": 2.18}}, {"species": "OCH3", "name": "methoxy radical", "spins": {"OCH3": "doublet", "OCH3⁺": "singlet", "OCH3⁻": "singlet"}, "in_ωB97M-V_eV": {"adiabatic ionisation energy, to OCH3⁺ (rearranged)": 7.17, "adiabatic electron affinity": 1.46}, "notes": ["OCH3⁺ has 1 stretched or broken C–H bond (1.89 Å) and 1 new O–H contact at a bonding distance (0.98 Å).", "In the search's def2-SVP, the lowest form with the neutral's bonds is a triplet 3.5 eV higher, which may not be a minimum."]}], "thresholds": [{"bond dissociation energy at 0 K": "WO2(OMe) → WO2 + OCH3", "eV": {"ωB97M-V": 4.85, "PBE0-D3(BJ)": 4.8, "r²SCAN-D4": 4.83, "B2GP-PLYP-D3(BJ)": 4.98, "CCSD(T)": 4.84}, "agreement": "They agree on its sign, and span 0.18 eV (4% of ωB97M-V's).", "of_which_eV": {"zero-point": -0.15, "spin–orbit": 0.01}}, {"dissociative ionisation": "e⁻ + WO2(OMe) → WO2⁺ + OCH3 + 2 e⁻", "eV": {"ωB97M-V": 13.68, "PBE0-D3(BJ)": 13.52, "r²SCAN-D4": 13.53, "B2GP-PLYP-D3(BJ)": 13.56, "CCSD(T)": 13.53}, "agreement": "They agree on its sign, and span 0.16 eV (1% of ωB97M-V's).", "of_which_eV": {"zero-point": -0.14, "spin–orbit": 0.02}, "dissociation_energy_of_WO2(OMe)⁺_into_these_in_ωB97M-V_eV": 4.84}, {"dissociative ionisation": "e⁻ + WO2(OMe) → WO2 + OCH3⁺ (rearranged) + 2 e⁻", "eV": {"ωB97M-V": 12.03, "PBE0-D3(BJ)": 12.17, "r²SCAN-D4": 12.27, "B2GP-PLYP-D3(BJ)": 12.15, "CCSD(T)": 11.99}, "agreement": "They agree on its sign, and span 0.28 eV (2% of ωB97M-V's).", "of_which_eV": {"zero-point": -0.04, "spin–orbit": 0.01}, "dissociation_energy_of_WO2(OMe)⁺_into_these_in_ωB97M-V_eV": 3.18}, {"dissociative attachment": "e⁻ + WO2(OMe) → WO2⁻ + OCH3", "eV": {"ωB97M-V": 2.67, "PBE0-D3(BJ)": 2.71, "r²SCAN-D4": 2.73, "B2GP-PLYP-D3(BJ)": 3.02, "CCSD(T)": 2.78}, "agreement": "They agree on its sign, and span 0.35 eV (13% of ωB97M-V's).", "of_which_eV": {"zero-point": -0.17, "spin–orbit": -0.2}, "dissociation_energy_of_WO2(OMe)⁻_into_these_in_ωB97M-V_eV": 4.77}, {"dissociative attachment": "e⁻ + WO2(OMe) → WO2 + OCH3⁻", "eV": {"ωB97M-V": 3.39, "PBE0-D3(BJ)": 3.43, "r²SCAN-D4": 3.44, "B2GP-PLYP-D3(BJ)": 3.48, "CCSD(T)": 3.3}, "agreement": "They agree on its sign, and span 0.18 eV (5% of ωB97M-V's).", "of_which_eV": {"zero-point": -0.18, "spin–orbit": 0.01}, "dissociation_energy_of_WO2(OMe)⁻_into_these_in_ωB97M-V_eV": 5.49}, {"ion pair": "e⁻ + WO2(OMe) → WO2⁻ + OCH3⁺ (rearranged) + e⁻", "eV": {"ωB97M-V": 9.85, "PBE0-D3(BJ)": 10.08, "r²SCAN-D4": 10.17, "B2GP-PLYP-D3(BJ)": 10.19, "CCSD(T)": 9.92}, "agreement": "They agree on its sign, and span 0.34 eV (3% of ωB97M-V's).", "of_which_eV": {"zero-point": -0.06, "spin–orbit": -0.2}}]}], "notes": ["In ωB97M-V the lowest dissociative ionisation here is e⁻ + WO2(OMe) → WO2 + OCH3⁺ (rearranged) + 2 e⁻, at 12.03 eV. It's the lowest in the other methods too.", "Of the thresholds given, the lowest whose ion keeps its own bonds is e⁻ + WO2(OMe) → WO2⁺ + OCH3 + 2 e⁻, at 13.68 eV.", "In ωB97M-V the lowest dissociative attachment here is e⁻ + WO2(OMe) → WO2⁻ + OCH3, at 2.67 eV. It's the lowest in the other methods too."]}, "structures": [{"species": "WO2(OMe)", "spin": "doublet", "⟨S²⟩_in_ωB97M-V": 0.75, "in_ωB97X-D3(BJ)": {"parts": [{"part": "W", "count": 1, "Hirshfeld_charge_e": 0.81, "Hirshfeld_spin": 0.98}, {"part": "O", "count": 2, "distances_Å": {"W–O": 1.707}, "Hirshfeld_charge_e": -0.36, "Hirshfeld_spin": 0.0}, {"part": "OMe", "count": 1, "distances_Å": {"W–O": 1.86}, "Hirshfeld_charge_e": -0.08, "Hirshfeld_spin": 0.01}], "angles_degrees": {"O–W–O": [112, 118, 120]}, "zero_point_energy_eV": 1.304, "harmonic_wavenumbers_cm⁻¹": "42 78 82 214 233 324 579 1007 1054 1178 1188 1202 1489 1501 1506 3062 3145 3151", "atoms_Å": "W 0.000 0.000 0.000; O -0.708 0.552 -1.452; O -1.010 0.247 1.353; C 2.927 0.606 0.979; O 1.843 0.165 0.182; H 3.354 1.506 0.533; H 2.594 0.820 1.997; H 3.684 -0.181 1.000"}}, {"species": "WO2(OMe)⁺", "spin": "singlet", "spins_relaxed": ["singlet", "triplet"], "starts_relaxed": {"by the learned potential": 26, "by DFT": 8}, "in_ωB97X-D3(BJ)": {"parts": [{"part": "W", "count": 1, "Hirshfeld_charge_e": 1.3}, {"part": "O", "count": 2, "distances_Å": {"W–O": 1.677}, "Hirshfeld_charge_e": -0.22}, {"part": "OMe", "count": 1, "distances_Å": {"W–O": 1.792}, "Hirshfeld_charge_e": 0.14}], "angles_degrees": {"O–W–O": [105, 107]}, "zero_point_energy_eV": 1.332, "harmonic_wavenumbers_cm⁻¹": "52 112 127 300 323 383 595 1056 1087 1154 1168 1173 1478 1484 1485 3093 3205 3206", "atoms_Å": "W 0.000 0.000 0.000; O -0.299 1.184 -1.149; O -0.886 0.474 1.342; C 2.869 0.854 0.956; O 1.732 0.119 0.443; H 3.038 1.707 0.301; H 2.638 1.161 1.975; H 3.715 0.168 0.934"}}, {"species": "WO2(OMe)⁻", "spin": "singlet", "spins_relaxed": ["singlet", "triplet"], "starts_relaxed": {"by the learned potential": 44, "by DFT": 9}, "in_ωB97X-D3(BJ)": {"parts": [{"part": "W", "count": 1, "Hirshfeld_charge_e": 0.24}, {"part": "O", "count": 2, "distances_Å": {"W–O": 1.736}, "Hirshfeld_charge_e": -0.49}, {"part": "OMe", "count": 1, "distances_Å": {"W–O": 1.917}, "Hirshfeld_charge_e": -0.27}], "angles_degrees": {"O–W–O": [116, 121, 122]}, "zero_point_energy_eV": 1.28, "harmonic_wavenumbers_cm⁻¹": "79 92 120 176 220 294 561 938 998 1169 1186 1209 1481 1504 1506 3001 3056 3066", "atoms_Å": "W 0.000 0.000 0.000; O -0.502 -0.194 -1.650; O -1.263 -0.001 1.191; C 2.491 0.381 1.691; O 1.850 0.206 0.461; H 3.054 1.324 1.689; H 1.785 0.407 2.530; H 3.198 -0.440 1.866"}}], "notes_on_the_results": {"doubts": ["CCSD(T) is unsure, since its triples move it by 0.64 eV for e⁻ + WO2(OMe) → WO(OMe) + O⁺ + 2 e⁻.", "The singlet of WO(OMe)⁺ lies too close to its triplet to be sure of its spin.", "The methods disagree on the spin of WO(OMe)⁻: the singlet is lower in r²SCAN-D4, by up to 0.06 eV. The relaxed WO(OMe)⁻ is taken as the triplet in every method.", "In ωB97M-V, WO2 is a mixture of spins (⟨S²⟩ is 0.44, against 0.00 for a pure singlet), and no energy is corrected for that.", "In the reference determinant of CCSD(T), WO2⁻ is a mixture of spins (⟨S²⟩ is 1.09, against 0.75 for a pure doublet), which makes CCSD(T) and B2GP-PLYP-D3(BJ) less sure."]}, "run_times": ["ωB97X-D3(BJ) relaxations of a neutral species, with its vibrations, and its single points in four functionals and with spin–orbit coupling, and its ions at that structure, its Hartree–Fock orbitals and its dipole in small fields, in PySCF (8 atoms): 787 s on 8 vCPUs (AMD EPYC).", "CCSD(T) in a quadruple-zeta basis, in PySCF, 12 runs (7 to 8 atoms): 225 to 968 s each on 16 vCPUs (AMD EPYC, Intel Xeon).", "search over the ions' shapes, conformers and spins, with the learned potential OrbMol-v2, 4 runs (3 to 8 atoms): 17 to 49 s each on 4 vCPUs (AMD EPYC).", "ωB97X-D3(BJ) relaxations of a cation, with its vibrations, and its single points in four functionals and with spin–orbit coupling, in PySCF (8 atoms): 602 s on 8 vCPUs (AMD EPYC).", "ωB97X-D3(BJ) relaxations of an anion, with its vibrations, and its single points in four functionals and with spin–orbit coupling, in PySCF (8 atoms): 644 s on 8 vCPUs (AMD EPYC).", "search over shapes, conformers and spins, with the learned potential OrbMol-v2 (7 atoms): 28 s on 4 vCPUs (AMD EPYC).", "ωB97X-D3(BJ) relaxations of a neutral species, with its vibrations, and its single points in four functionals and with spin–orbit coupling, and its ions at that structure, its Hartree–Fock orbitals and its dipole in small fields, in PySCF, 4 runs (1 to 7 atoms): 36 to 1,229 s each on 4 vCPUs (AMD EPYC).", "ωB97X-D3(BJ) relaxations of a cation, with its vibrations, and its single points in four functionals and with spin–orbit coupling, in PySCF, 4 runs (1 to 7 atoms): 7 to 1,062 s each on 4 vCPUs (AMD EPYC).", "ωB97X-D3(BJ) relaxations of an anion, with its vibrations, and its single points in four functionals and with spin–orbit coupling, in PySCF, 4 runs (1 to 7 atoms): 10 to 1,228 s each on 4 vCPUs (AMD EPYC).", "CCSD(T) in a quadruple-zeta basis, in PySCF, 6 runs (1 to 5 atoms): 5 to 30 s each on 4 vCPUs (AMD EPYC).", "CCSD(T) in a quadruple-zeta basis, in PySCF, 3 runs (3 atoms): 171 to 585 s each on 8 vCPUs (AMD EPYC)."]}